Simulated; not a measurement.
{"formula": "Sr4NF5", "space_group": "Immm", "property": "lattice thermal conductivity", "of": {"temperature_K": 600}, "method": {"name": "the phonons' Boltzmann equation with three-phonon, four-phonon and isotope scattering, and wave-like tunnelling between branches, on forces from r²SCAN", "program": "The DFT code, phono3py 4.13 and FourPhonon 1.3, with our own scripts for the force constants", "known_error": "In our tests near 300 K, some in PBEsol, crystals that were too anharmonic for this method or had imaginary modes came out at 0.3 to 4 times the measured value."}, "notes": ["The crystal is taken as perfectly ordered, and any mixing of its elements on one kind of site, as in a solid solution, would usually lower the conductivity, and greatly if their masses differ widely.", "An element's sites are numbered in the order in which the structure lists them.", "Wavevectors q are in the reciprocal axes of the conventional cell.", "The remaining notes are on the crystal's structure and ground state.", "The gap of a halide in r²SCAN is typically 25 to 35% too narrow, by our tests."], "caution": "Some of these results are doubtful; see the notes after them.", "values": {"conductivity_W_per_m_K": null}, "structure": {"cell": {"a": 3.83, "b": 6.911, "c": 13.819}, "sites": [["Sr", "4g", 0, 0.2524, 0], ["Sr", "4i", 0, 0, 0.3065], ["N", "2c", 0.5, 0.5, 0], ["F", "2b", 0, 0.5, 0.5], ["F", "8l", 0, 0.2699, 0.1772]], "relaxed_in": "r²SCAN", "starting_structure": "a calculated one from the Alexandria database"}, "ground_state": {"method": "r²SCAN", "program": "dft", "energy_above_hull_meV_per_atom": 54, "magnetic_order": "none"}, "notes_on_the_results": {"notes": ["The conductivity isn't settled, since in displacements as large as thermal motion's at 600 K the cubic forces are 30.1% of the harmonic ones, and we trust force constants of the lattice at rest only up to 30%. The fitted force constants give no imaginary phonon.", "Its phonons' widths are on average 8.1% of their frequencies, where we trust this perturbation theory only up to 8%. Without four-phonon scattering, whose calculated rates are unsure once they are so high, the mean width would be 4.9%. The solution itself came to 1.70 W/(m K), as a mean over directions. That and the figures below may be far off, and count as no values. In our tests, crystals that were too anharmonic mostly came out at 0.4 to 0.9 times their measured conductivities, but CuI at 4 times. The force constants were fitted to the forces in 128 randomly displaced supercells, with Born charges found by perturbation theory with r²SCAN.", "By direction, the solution came to 2.46 W/(m K) along a, 1.32 along b and 1.31 along c.", "The heat capacity is 2.21 MJ/(m³ K). In displacements as large as classical thermal motion's, the cubic forces are 30% of the harmonic ones. The strongest bonds set that figure, which says little of a loosely held atom. Over all the modes, most of which carry little heat, the phonons' widths are on average 8.1% of their frequencies, and would be 4.9% without four-phonon scattering. Four-phonon collisions make 18% of the scattering of those that carry the heat.", "Half of the heat is carried by phonons below 58 cm⁻¹, and nine tenths below 181, in a spectrum that reaches 473. Half is carried by free paths of over 6.4 nm, in modes that hold 1.5% of the heat capacity. Half is carried by phonons that are faster than 2.3 km/s, and half by those that live longer than 3.0 ps. These medians follow whichever modes still carry the heat, so more scattering can raise them.", "By frequency, in steps of 50 cm⁻¹ from zero, the shares of the heat are 43, 28, 15, 5, 2, 1 and 1%, with 5% above 350. By branch, counted from the lowest at each wavevector, the first 6 carry 25, 23, 19, 3, 3 and 2%, and the other 24 together 26%.", "These are the 8 modes with the largest shares of the heat on this mesh of 1,350 wavevectors, each with its number of equivalent wavevectors, its frequency, speed and lifetime, and their joint share: branch 2 at q = (0, 0, 1/5), ×2, 14 cm⁻¹, 2.8 km/s, 98 ps, 3.1%; branch 1 at q = (1/15, 0, 0), ×2, 16 cm⁻¹, 2.8 km/s, 68 ps, 2.8%; branch 3 at q = (1/15, 0, 1/5), ×4, 39 cm⁻¹, 5.1 km/s, 11 ps, 2.4%; branch 3 at q = (1/15, 0, 0), ×2, 31 cm⁻¹, 5.3 km/s, 13 ps, 1.9%; branch 1 at q = (1/15, 1/9, 0), ×4, 20 cm⁻¹, 2.5 km/s, 27 ps, 1.5%; branch 2 at q = (1/15, 1/9, 0), ×4, 23 cm⁻¹, 2.9 km/s, 21 ps, 1.5%; branch 2 at q = (1/15, 1/9, 1/5), ×8, 26 cm⁻¹, 2.8 km/s, 13 ps, 1.4%; branch 3 at q = (1/15, 1/9, 1/5), ×8, 45 cm⁻¹, 4.6 km/s, 4.2 ps, 1.3%. The modes nearest Γ also stand for the longer waves that the mesh misses, so their shares, and those of the lowest frequencies, depend on the mesh. The four-phonon rates are sampled at random, so the lifetime and share of a mode that is scattered mostly that way can be far off.", "It would be 20% higher without four-phonon scattering, the same with one isotope of each element, and the same by relaxation times, which treat every collision as resisting the flow. Tunnelling between modes gives 22% of it, or 0.38 W/(m K), which is left out of the shares of the heat above. Our own correction for the longest sound waves, which phono3py's mesh samples poorly, gives 8% of the conductivity. In grains of 100 nm, whose walls scatter every phonon, it is 1.47 W/(m K), or 86% as much. That includes 0.38 W/(m K) of tunnelling, which was calculated again with the walls' scattering added to the modes' widths. Of the heat in those grains, tunnelling aside, half is carried below 68 cm⁻¹ and nine tenths below 214, and the lowest three branches carry 59%. With tunnelling, the conductivity within such a grain is 2.16 W/(m K) along a, 1.17 along b and 1.07 along c. Tunnelling isn't calculated again for the mean values without four-phonon scattering and with one isotope of each element, but is held at 0.38 W/(m K).", "By the fitted force constants, the lowest optical mode at Γ is 87 cm⁻¹, with 72% of its kinetic energy on Sr (46% on Sr1 and 26% on Sr2) and 28% on F (28% on F2); and the lowest mode of the waves that double the cell, at the zone-boundary point q = (0, 0, 1), is 35 cm⁻¹, moving the atoms mostly along b, with 72% of its kinetic energy on Sr (58% on Sr2 and 14% on Sr1) and 28% on F (28% on F2). Under 40 cm⁻¹ the fit can be off by tens of cm⁻¹, and can hide a weak instability. A mode can be low because its atoms are heavy, so these shares needn't show which atom is held most loosely.", "At 600 K its phonons are strongly damped. Heat then also shifts their frequencies, which is left out, and can change the value by a third or more.", "A separate calculation of its harmonic spectrum, by frozen waves, found no imaginary mode at its own wavevectors."]}, "run_times": {"this_property": ["Drawing of randomly displaced supercells: 2 s on 4 vCPUs (AMD EPYC).", "r²SCAN single point, 68 runs: from 8 s (50 atoms, 6 k-points) to 31 s (50 atoms, 24 k-points) on 16 vCPUs, summing to 15 min.", "r²SCAN single point, 64 runs: from 10 s (30 atoms, 2×2×2 k-mesh) to 28 s (40 atoms, 2×2×2 k-mesh) on 4 vCPUs, summing to 18 min.", "r²SCAN DFPT permittivity and Born charges with their ground state (10 atoms, 80 k-points, further k-points of its own for the field's response): 20 s on 16 vCPUs (AMD EPYC).", "phono3py and FourPhonon, phonon Boltzmann transport with three-phonon scattering and randomly sampled four-phonon processes, after a fit of force constants to given forces (10 atoms, 1,350 three-phonon q-points): 8.3 min on 16 vCPUs (AMD EPYC).", "Together these used 7.5 vCPU-hours."]}}